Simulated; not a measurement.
{"formula": "Al2SnSe4", "space_group": "Cccm", "property": "relaxed structure and formation energy", "method": {"name": "r²SCAN+rVV10", "program": "dft", "known_error": "On compounds with a large volume per atom in our tests, it missed measured formation enthalpies by 0.06 eV per atom and volumes by 1.7% on average. Its competing phases and elements may have used any of our builds. Put on one zero, their energies agreed within 0.13 meV per atom in nine of ten, but about one magnetic run in fifty ended in another state."}, "notes": ["A learned potential took the relaxation's first steps, and DFT finished it. No distortion of lower symmetry was looked for, except any that an order of spins or orbitals brings, so the crystal may be unstable against one.", "The values with spin–orbit coupling rest on a further run, with no atom moved. All the others leave it out.", "The hull is built from a list of measured and predicted phases of these elements, in the same method. Most of those were relaxed by a learned potential and then loosely by DFT, which in a few left the potential's cell as it was.", "A label such as Se1 counts that element's sites, in the structure's order.", "The formation energy is relative to fcc Al, grey Sn and trigonal Se.", "Our list of phases has no other structure of this formula, so none was compared.", "The gap in r²SCAN+rVV10 is typically 20 to 30% too narrow, by our tests."], "structure": {"cell": {"a": 6.206, "b": 10.687, "c": 10.718}, "sites": [["Al", "8l", 0.0015, 0.2608, 0], ["Sn", "4a", 0, 0, 0.25], ["Se", "8k", 0.25, 0.25, 0.1713], ["Se", "8l", 0.2336, 0.9203, 0]], "relaxed_in": "r²SCAN+rVV10", "before_relaxation": {"source": "a calculated one from the Alexandria database", "space_group": "Cccm", "cell": {"a": 6.261, "b": 10.837, "c": 10.862}, "sites": [["Al", "8l", 0.0014, 0.2608, 0], ["Sn", "4a", 0, 0, 0.25], ["Se", "8k", 0.25, 0.25, 0.1708], ["Se", "8l", 0.2322, 0.9199, 0]]}}, "values": {"formation_energy_eV_per_atom": -0.827, "energy_above_hull_meV_per_atom": 27, "cohesive_energy_eV_per_atom": 3.94, "band_gap_eV": 2.0, "gap_is_direct": true, "least_direct_gap_eV": 2.0, "density_g_per_cm3": 4.56, "volume_Å3_per_atom": 25.39, "magnetic_order": "none", "formation_energy_with_spin_orbit_eV_per_atom": -0.821, "band_gap_with_spin_orbit_eV": 1.92, "least_direct_gap_with_spin_orbit_eV": 1.92, "dimensions_of_bonding": 3, "is_polar": false, "nearest_neighbours_Å": {"Al–Se": 2.38, "Sn–Se": 3.16}, "neighbours": {"Al": "4 Se (1 at 2.38, 2 at 2.40 and 1 at 2.42 Å) [AlSe₄ tetrahedron, angles 99 to 119°]", "Sn": "8 Se (4 at 3.16 and 4 at 3.20 Å)", "Se1": "2 Al at 2.40 Å (80° apart) and 2 Sn at 3.20 Å", "Se2": "2 Al at 2.38 and 2.42 Å (81° apart) and 2 Sn at 3.16 Å"}, "shortest_distances_of_other_pairs_Å": {"Al–Al": 3.09, "Al–Sn": 3.87}, "lowest_mixture_of_other_formulas": [{"formula": "Al4SnSe7", "space_group": "Pc", "share_of_atoms": 0.857, "formation_energy_eV_per_atom": -0.917, "structure_is_by_analogy": true}, {"formula": "SnSe", "space_group": "Pnma", "share_of_atoms": 0.143, "formation_energy_eV_per_atom": -0.478, "structure_is_from": "the Materials Project"}], "energy_above_that_mixture_meV_per_atom": 27}, "notes_on_the_results": {"notes": ["Through its 4 Se, Al shares edges with 2 Al and 2 Sn, and corners with 4 Sn. Through its 8 Se, Sn shares edges with 4 Al and 2 Sn, and corners with 8 Al and 4 Sn.", "The relaxed crystal is itself among the listed phases, one built by analogy with a form of PbAl₂Se₄.", "No moments survive from a start with parallel spins.", "The band gap is direct, at the zone-boundary point k = (0, 1, 0). Here k is in the reciprocal axes of the conventional cell."]}, "run_times": {"relaxation_and_ground_state": ["The learned potential PET-MAD, first guess at the structure, which DFT may not use (14 atoms): 10 s on 4 vCPUs (Intel Xeon).", "r²SCAN+rVV10 single point, 2 runs (14 atoms): 9 s (16 k-points) and 20 s (32 k-points, spin-polarised) on 4 vCPUs (AMD EPYC).", "r²SCAN+rVV10 relaxation, 2 runs (14 atoms): 9 s (32 k-points, 6 steps) and 10 s (108 k-points, 3 steps) on 16 vCPUs (AMD EPYC).", "r²SCAN+rVV10 single point with band energies (14 atoms, 32 k-points, bands at 54 k-points): 9 s on 16 vCPUs (AMD EPYC).", "r²SCAN+rVV10 single point with band energies (14 atoms, 32 k-points, bands at 4 k-points): 12 s on 4 vCPUs (AMD EPYC).", "r²SCAN+rVV10+SOC single point with band energies (14 atoms, 16 k-points, bands at 9 k-points): 12 s on 16 vCPUs (AMD EPYC).", "Together these used 14 vCPU-minutes."]}}